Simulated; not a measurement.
{"series": "direct exchange between the top two layers, as the crystal changes (dopant: P; face: (001)-2×1; cover: none)", "what_changes": "the crystal", "about": "These values are gathered from the members' own records, and the series may have further members that aren't given here. A pair of members is compared in the methods that have both. The methods disagree on it if two put it in opposite orders, each by more than any stated margin, and it's otherwise too close to tell if one is within that margin. Signs are counted likewise. A percentage is null where the mean size is within the margin. Agreement between methods doesn't show that they're right.", "quantities": [{"quantity": "the barrier from the lowest earlier minimum on the surface to the saddle, in eV", "methods_and_checks": ["Plane-wave PAW DFT on slabs in the DFT code, with no zero-point terms. A learned potential proposed the structures, r²SCAN+rVV10 converged them, and any other method is a single point on those. This sort of step hasn't been checked against measurements. Where 17 of our saddles' energies from the gas were set against experiments, mostly for small molecules on silicon and metals, r²SCAN+rVV10 was off by 0.38 eV on average (70% of their mean size), and too low in 16. On the same structures the error was 0.30 eV (55%) in rev-vdW-DF2, 0.28 eV (51%) in RPBE. RPBE has no dispersion term, so can put a state that dispersion binds, as it does a large adsorbed molecule, far too high. The methods' agreement is therefore also counted without it."], "members": [{"member": "Ge", "note": "Its own record lists a doubt.", "r²SCAN+rVV10": 1.54, "HSE06-D3(BJ)": 1.75, "rev-vdW-DF2": 1.32, "RPBE": 1.35}, {"member": "Si", "note": "Its own record lists a doubt. In one of its states a bare dimer is flat, and the methods disagree on what that costs. The program warned of one of its states in HSE06-D3(BJ).", "r²SCAN+rVV10": 1.43, "HSE06-D3(BJ)": 1.57, "rev-vdW-DF2": 1.32, "RPBE": 1.29}], "agreement": {"margin": 0.03, "all methods but RPBE": {"on_each_member's_sign": {"agree": 2, "disagree": 0}, "on_each_pair's_order": {"agree": 0, "disagree": 0, "too_close_to_tell": 1}}, "all methods": {"on_each_member's_sign": {"agree": 2, "disagree": 0}, "on_each_pair's_order": {"agree": 0, "disagree": 0, "too_close_to_tell": 1}}, "HSE06-D3(BJ) against r²SCAN+rVV10": {"on_each_member's_sign": {"agree": 2, "disagree": 0}, "on_each_pair's_order": {"agree": 1, "disagree": 0}, "mean_difference": 0.175, "mean_absolute_difference_as_percent_of_the_mean_size": 11.8, "mean_absolute_difference_in_changes_between_members_as_percent_of_their_mean_size": 63.6}, "rev-vdW-DF2 against r²SCAN+rVV10": {"on_each_member's_sign": {"agree": 2, "disagree": 0}, "on_each_pair's_order": {"agree": 0, "disagree": 0, "too_close_to_tell": 1}, "mean_difference": -0.165, "mean_absolute_difference_as_percent_of_the_mean_size": 11.1, "mean_absolute_difference_in_changes_between_members_as_percent_of_their_mean_size": 100.0}, "RPBE against r²SCAN+rVV10": {"on_each_member's_sign": {"agree": 2, "disagree": 0}, "on_each_pair's_order": {"agree": 1, "disagree": 0}, "mean_difference": -0.165, "mean_absolute_difference_as_percent_of_the_mean_size": 11.1, "mean_absolute_difference_in_changes_between_members_as_percent_of_their_mean_size": 45.5}}}, {"quantity": "the largest rise on the whole way from the reactants to the products, any desorption included, in eV", "methods_and_checks": ["Plane-wave PAW DFT on slabs in the DFT code, with no zero-point terms. A learned potential proposed the structures, r²SCAN+rVV10 converged them, and any other method is a single point on those. This sort of step hasn't been checked against measurements. Where 17 of our saddles' energies from the gas were set against experiments, mostly for small molecules on silicon and metals, r²SCAN+rVV10 was off by 0.38 eV on average (70% of their mean size), and too low in 16. On the same structures the error was 0.30 eV (55%) in rev-vdW-DF2, 0.28 eV (51%) in RPBE. RPBE has no dispersion term, so can put a state that dispersion binds, as it does a large adsorbed molecule, far too high. The methods' agreement is therefore also counted without it."], "members": [{"member": "Ge", "note": "Its own record lists a doubt.", "r²SCAN+rVV10": 1.54, "HSE06-D3(BJ)": 1.75, "rev-vdW-DF2": 1.32, "RPBE": 1.35}, {"member": "Si", "note": "Its own record lists a doubt. In one of its states a bare dimer is flat, and the methods disagree on what that costs. The program warned of one of its states in HSE06-D3(BJ).", "r²SCAN+rVV10": 1.43, "HSE06-D3(BJ)": 1.57, "rev-vdW-DF2": 1.32, "RPBE": 1.29}], "agreement": {"margin": 0.03, "all methods but RPBE": {"on_each_member's_sign": {"agree": 2, "disagree": 0}, "on_each_pair's_order": {"agree": 0, "disagree": 0, "too_close_to_tell": 1}}, "all methods": {"on_each_member's_sign": {"agree": 2, "disagree": 0}, "on_each_pair's_order": {"agree": 0, "disagree": 0, "too_close_to_tell": 1}}, "HSE06-D3(BJ) against r²SCAN+rVV10": {"on_each_member's_sign": {"agree": 2, "disagree": 0}, "on_each_pair's_order": {"agree": 1, "disagree": 0}, "mean_difference": 0.175, "mean_absolute_difference_as_percent_of_the_mean_size": 11.8, "mean_absolute_difference_in_changes_between_members_as_percent_of_their_mean_size": 63.6}, "rev-vdW-DF2 against r²SCAN+rVV10": {"on_each_member's_sign": {"agree": 2, "disagree": 0}, "on_each_pair's_order": {"agree": 0, "disagree": 0, "too_close_to_tell": 1}, "mean_difference": -0.165, "mean_absolute_difference_as_percent_of_the_mean_size": 11.1, "mean_absolute_difference_in_changes_between_members_as_percent_of_their_mean_size": 100.0}, "RPBE against r²SCAN+rVV10": {"on_each_member's_sign": {"agree": 2, "disagree": 0}, "on_each_pair's_order": {"agree": 1, "disagree": 0}, "mean_difference": -0.165, "mean_absolute_difference_as_percent_of_the_mean_size": 11.1, "mean_absolute_difference_in_changes_between_members_as_percent_of_their_mean_size": 45.5}}}, {"quantity": "the reaction energy, in eV", "methods_and_checks": ["Plane-wave PAW DFT on slabs in the DFT code, with no zero-point terms. A learned potential proposed the structures, r²SCAN+rVV10 converged them, and any other method is a single point on those. This sort of step hasn't been checked against measurements. Where 17 of our saddles' energies from the gas were set against experiments, mostly for small molecules on silicon and metals, r²SCAN+rVV10 was off by 0.38 eV on average (70% of their mean size), and too low in 16. On the same structures the error was 0.30 eV (55%) in rev-vdW-DF2, 0.28 eV (51%) in RPBE. RPBE has no dispersion term, so can put a state that dispersion binds, as it does a large adsorbed molecule, far too high. The methods' agreement is therefore also counted without it."], "members": [{"member": "Ge", "note": "Its own record lists a doubt.", "r²SCAN+rVV10": -0.24, "HSE06-D3(BJ)": -0.18, "rev-vdW-DF2": -0.07, "RPBE": -0.08}, {"member": "Si", "note": "Its own record lists a doubt. In one of its states a bare dimer is flat, and the methods disagree on what that costs. The program warned of one of its states in HSE06-D3(BJ).", "r²SCAN+rVV10": -0.77, "HSE06-D3(BJ)": -0.73, "rev-vdW-DF2": -0.59, "RPBE": -0.64}], "agreement": {"margin": 0.03, "all methods but RPBE": {"on_each_member's_sign": {"agree": 2, "disagree": 0}, "on_each_pair's_order": {"agree": 1, "disagree": 0}}, "all methods": {"on_each_member's_sign": {"agree": 2, "disagree": 0}, "on_each_pair's_order": {"agree": 1, "disagree": 0}}, "HSE06-D3(BJ) against r²SCAN+rVV10": {"on_each_member's_sign": {"agree": 2, "disagree": 0}, "on_each_pair's_order": {"agree": 1, "disagree": 0}, "mean_difference": 0.05, "mean_absolute_difference_as_percent_of_the_mean_size": 9.9, "mean_absolute_difference_in_changes_between_members_as_percent_of_their_mean_size": 3.8}, "rev-vdW-DF2 against r²SCAN+rVV10": {"on_each_member's_sign": {"agree": 2, "disagree": 0}, "on_each_pair's_order": {"agree": 1, "disagree": 0}, "mean_difference": 0.175, "mean_absolute_difference_as_percent_of_the_mean_size": 34.7, "mean_absolute_difference_in_changes_between_members_as_percent_of_their_mean_size": 1.9}, "RPBE against r²SCAN+rVV10": {"on_each_member's_sign": {"agree": 2, "disagree": 0}, "on_each_pair's_order": {"agree": 1, "disagree": 0}, "mean_difference": 0.145, "mean_absolute_difference_as_percent_of_the_mean_size": 28.7, "mean_absolute_difference_in_changes_between_members_as_percent_of_their_mean_size": 5.7}}}]}